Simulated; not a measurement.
{"formula": "C6H8ClCuN2", "space_group": "C2/c", "property": "band gap under pressure", "method": {"name": "r²SCAN+rVV10, from cells of slightly less and more volume with the shape and atoms relaxed, at 0 K", "program": "dft", "known_error": "In our tests of r²SCAN on nine mostly stiff crystals without moments, the gap's dE/d ln V was on average 1.0 eV from the measured one and its dE/dP 7 meV per GPa, though a soft crystal's error per GPa can be many times that."}, "notes": ["Its molecules, chains or layers are only weakly bound to one another, so the modulus, and any slope per GPa, is rough.", "The remaining notes are on the crystal's structure and ground state.", "r²SCAN binds monovalent Cu in halides too weakly against divalent Cu and the metal, by 0.3 to 0.5 eV for each Cu atom in our tests against measurement. So it makes the real CuCl, CuBr and CuI unstable, and halides with less Cu too stable.", "r²SCAN+rVV10 puts Cu's and Ag's filled d levels too high, so such a compound's gap is typically 0.6 to 1.1 eV too narrow, and can close."], "caution": "Some of these results are doubtful; see the notes after them.", "structure": {"cell": {"a": 18.705, "b": 6.97, "c": 12.394, "beta": 118.03}, "sites": [["N", "8f", 0.1305, 0.0889, 0.0436], ["N", "8f", 0.1385, 0.061, 0.7577], ["H", "8f", 0.0083, 0.2374, 0.0888], ["H", "8f", -0.007, 0.3233, 0.6074], ["H", "8f", 0.0378, 0.0787, 0.3493], ["H", "8f", 0.0816, 0.3972, 0.7406], ["H", "8f", 0.0706, 0.4462, 0.5929], ["H", "8f", 0.0851, 0.2983, 0.4173], ["H", "8f", 0.196, 0.3192, 0.1497], ["H", "8f", 0.2014, 0.189, 0.3413], ["Cu", "8f", 0.1623, 0.1529, 0.9181], ["C", "8f", 0.049, 0.1787, 0.4232], ["C", "8f", 0.0589, 0.3412, 0.6482], ["C", "8f", 0.0937, 0.0777, 0.5423], ["C", "8f", 0.0985, 0.1547, 0.6504], ["C", "8f", 0.168, 0.1835, 0.1507], ["C", "8f", 0.1714, 0.1111, 0.2559], ["Cl", "8f", 0.1996, 0.4784, 0.9585]], "relaxed_in": "r²SCAN+rVV10", "starting_structure": "a measured one from the Crystallography Open Database"}, "values": {"gap_slope_with_pressure_meV_per_GPa": -34.1, "gap_slope_with_log_volume_eV": 0.54, "least_direct_gap_slope_with_log_volume_eV": 0.54, "hydrostatic_bulk_modulus_GPa": 15.8}, "ground_state": {"method": "r²SCAN+rVV10", "program": "dft", "energy_above_hull_meV_per_atom": 190, "band_gap_eV": 1.49, "magnetic_order": "none"}, "notes_on_the_results": {"notes": ["With 2% less and more volume (steps of 0.02 in ln V), and the shape and atoms relaxed, the pressure changes by +0.34 and −0.29 GPa, which is a bulk modulus of 15.8 GPa. Each 1% of volume changes a by 0.44%, b by 0.47% and c by 0.12%, and the angles too.", "The r²SCAN+rVV10 gap changes by −11 meV when squeezed and by +10 meV when stretched, so dE/d ln V is 0.54 eV and dE/dP is −34.1 meV per GPa.", "The gap stays direct, so the least direct gap has nearly the same slope.", "A slope of under 1 eV in the volume is within the method's error, so even its sign is unsure.", "The remaining notes are on the crystal's structure and ground state.", "Its volume ends 5% smaller than in the measured structure from which it began. The calculation leaves out thermal and zero-point expansion."]}, "run_times": {"this_property": ["r²SCAN+rVV10 relaxation in a fixed cell, 9 runs (72 atoms, 60 k-points): from 37 s (1 step) to 3.6 min (9 steps) on 16 vCPUs (Intel Xeon), summing to 17 min.", "r²SCAN+rVV10 single point with band energies, 3 runs (72 atoms, bands at 26 k-points): from 12 s to 32 s (both of those: 24 k-points) on 16 vCPUs, summing to 72 s.", "Together these used 4.9 vCPU-hours."]}}